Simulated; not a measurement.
{"formula": "Mg2Pt3O8", "space_group": "C2/m", "property": "electronic permittivity and Born charges", "method": {"name": "HSE06 perturbation theory, with the ions held, on the structure from r²SCAN", "program": "dft", "known_error": "In our tests of HSE06 on 19 crystals without moments, the electronic permittivity was typically 2% from the measured one, and at worst 35% too low."}, "notes": ["The indices and the reflectance, at normal incidence, hold well below the gap and above the vibrations, and the polarisability is by Clausius and Mossotti's relation. A single permittivity is a mean over directions, and the single index and the reflectance follow from the mean electronic permittivity. The principal indices are listed lowest first, and the birefringence is their spread.", "Tensors have x along a and y in the plane of a and b, and a Born tensor is that of the atom at its site's listed position, with a row for each direction of the field. An element's sites are numbered in the structure's order.", "The structure's stability wasn't tested in HSE06.", "The values leave out spin–orbit coupling.", "The remaining notes are on the crystal's structure and ground state.", "In our tests on compounds of Rh, Ir, Pd, Pt or Au with oxygen or a halogen, the gap in r²SCAN was typically 30 to 50% narrower than HSE06's, which may itself be too wide."], "values": {"electronic_permittivity": 4.97, "refractive_index": 2.23, "principal_refractive_indices": [1.876, 2.359, 2.411], "birefringence": 0.535, "reflectance_below_the_gap": 0.145, "electronic_polarisability_Å3_per_formula_unit": 20.5, "electronic_permittivity_tensor": [[3.58, 0, -0.36], [0, 5.56, 0], [-0.36, 0, 5.76]], "born_charges_e": [{"site": "Mg", "mean": 2.33, "tensor": [[2.79, 0, 0.17], [0, 2.04, 0], [0.23, 0, 2.16]]}, {"site": "Pt1", "mean": 2.89, "tensor": [[1.71, 0, -1.15], [0, 2.53, 0], [-1.57, 0, 4.43]]}, {"site": "Pt2", "mean": 3.21, "tensor": [[1.3, 0, -0.15], [0, 4.55, 0], [0.01, 0, 3.8]]}, {"site": "O1", "mean": -1.77, "tensor": [[-0.76, 0, 0.38], [0, -2.35, 0], [0.24, 0, -2.21]]}, {"site": "O2", "mean": -1.7, "tensor": [[-1.29, 0, 0.56], [0, -2.56, 0], [0.67, 0, -1.25]]}, {"site": "O3", "mean": -1.76, "tensor": [[-1.45, -0.5, -0.2], [-0.6, -1.47, 0.18], [-0.18, 0.54, -2.36]]}]}, "structure": {"cell": {"a": 9.634, "b": 6.03, "c": 5.297, "beta": 100.75}, "sites": [["Mg", "4i", 0.2976, 0, 0.9202], ["Pt", "2a", 0, 0, 0], ["Pt", "4h", 0, 0.2516, 0.5], ["O", "4i", 0.1046, 0, 0.3645], ["O", "4i", 0.3961, 0, 0.6274], ["O", "8j", 0.1224, 0.2276, 0.8574]], "relaxed_in": "r²SCAN", "starting_structure": "a calculated one from the Alexandria database"}, "ground_state": {"method": "r²SCAN", "program": "dft", "energy_above_hull_meV_per_atom": 35, "magnetic_order": "none"}, "notes_on_the_results": {"notes": ["The remaining notes are on the crystal's structure and ground state.", "Another structure of this formula, one built by analogy with a form of Ca₂Pt₃O₈, in space group R-3m, lies 8 meV per atom below the crystal."]}, "run_times": {"this_property": ["HSE06 single point (13 atoms, 30 k-points): 8 s on 16 vCPUs (AMD EPYC).", "HSE06 DFPT permittivity and Born charges with their ground state (13 atoms, 30 k-points, further k-points of its own for the field's response): 51 s on 16 vCPUs (AMD EPYC).", "Together these used 16 vCPU-minutes."]}}